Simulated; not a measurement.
{"fragment": "MoCpCl", "formula": "MoC5H5Cl", "abbreviations": {"Cp": "cyclopentadienyl, C5H5"}, "face": "Mo(110)", "about": "Part of a network of reactions for the thermal atomic layer deposition of Mo on itself. The slab was cut from the crystal at rev-vdW-DF2's lattice (a = 3.149 Å), and is 6.7 Å thick, with its lowest 50% of atoms held. In rev-vdW-DF2's tests of this slab with Cl, CO and an adatom, a finer k-mesh than the energies' moved an energy of adsorption by up to 0.03 eV (1.5%), a wider cell (where the site was the same) by 0.02 eV (0.8%), and more held layers by 0.02 eV (0.9%), where the percentages are of those energies' mean size. ", "method": "Plane-wave PAW DFT. rev-vdW-DF2 made the structures and vibrations, from starts that learned potentials proposed, and r²SCAN+rVV10, optB88-vdW and RPBE are single points on those structures. optB88-vdW is close kin to rev-vdW-DF2, so their agreement shows little, and RPBE has no dispersion, so it binds large fragments too weakly. A star marks what is adsorbed. Each fragment is alone in its cell on a clean face, where a film that grows is crowded and rough. Energies are electronic, with no zero-point energy unless they say so. The slab is Mo64, with its lowest 32 atoms held, in a cell of 1.12 nm² by 22.5 Å, with a dipole correction. Its k-mesh is 2×2 shifted for structures and 3×3 for energies, which are extrapolated from a Gaussian smearing of 0.2 eV. Each energy had a search for lower electronic states. rev-vdW-DF2's also tested for a magnet, and the other methods have spin only where it found one. Free molecules and solids were relaxed in rev-vdW-DF2 too, in cells and meshes of their own, and each method has one cutoff for them and the slab. Atoms count as bonded within 1.22 times the sum of their covalent radii plus 0.1 Å, and hollows of different stacking aren't told apart. Wavenumbers are with the slab held still, so by the reduced mass the stretch of a bond to one of its atoms is too low, by up to about half where that atom is much the lighter.", "search": "The learned potential PET-MAD relaxed 112 starts, which were made by docking it at random sites. It then tried 96 changes to the lowest. Another learned potential relaxed 144 more starts. DFT relaxed 6 of the proposed structures. Its state came from none of those searches' starts, but from a second search or a saddle's descent.", "known_errors": ["Against 9 binding energies of H, O and small molecules on Ru, Rh and Ir, derived from measurements, the mean absolute error was 0.33 eV (29% of the mean size) in rev-vdW-DF2, 0.49 (43%) in r²SCAN+rVV10, 0.33 (29%) in optB88-vdW and 0.29 (25%) in RPBE. In rev-vdW-DF2, all of them were too strong. RPBE's error is mostly that of NH₃ and two alkanes, which it binds too weakly or not at all. In rev-vdW-DF2, 7 differences between them of over 0.2 eV (0.61 on average) were 25% off, and 100% had the right sign. So rev-vdW-DF2 missed our pass mark (0.2 eV and 25%, with differences under 50% off and 85% right in sign). Trends between faces are barely tested. No measured case had a halogen, a precursor or a large ligand, or was on Mo or a compound.", "In all 26 whole reactions that were checked against tabulated enthalpies (of metal halides, carbonyls and RuO₄), all four methods put the way from the gaseous precursor to the film too far uphill, by a mean 1.6 to 1.9 eV a molecule (47% to 57% of the mean size). Their spread doesn't show this error, and how it's shared among the steps is unknown.", "A random 75 early fragments were searched again, about three times as hard and from another seed. In rev-vdW-DF2 that found a state over 0.1 eV lower (3% of a mean formation energy) in 6 of them, by at most 0.8 eV. The larger ones among them had had about 50 to 65 starts on PET-MAD, where later ones have 112."], "first_starts_that_became_something_else_on_PET-MAD": {"Mo(Cp)* + Cl*": 10, "MoH(cyclo[CCHCHCHCH])Cl*": 1}, "formation_energy_eV": {"reaction": "Mo(solid) + 5 CH4(g) + HCl(g) → MoCpCl* + 8 H2(g)", "rev-vdW-DF2": 2.46, "r²SCAN+rVV10": 2.91, "optB88-vdW": 2.49, "RPBE": 4.68, "range": "2.22 eV, 71% of their mean size (0.45 eV without RPBE)", "signs": "agree"}, "in_rev-vdW-DF2": {"bonded": "Mo to 4 Mo; C to 2 Mo (×2); C to 1 Mo (×3); Cl to 1 Mo", "bonds_to_the_slab_Å": {"Mo1–Mo(s)": [2.43, 2.44, 2.83, 2.94], "C2–Mo(s)": [2.38, 2.56], "C4–Mo(s)": [2.16], "C6–Mo(s)": [2.33, 2.45], "C8–Mo(s)": [2.38], "C10–Mo(s)": [2.23], "Cl12–Mo(s)": [2.56]}, "own_bonds_Å": {"Mo1–C4": 2.4, "C2–C4": 1.51, "C4–C6": 1.51, "C6–C8": 1.5, "C2–C10": 1.47, "C8–C10": 1.48, "Mo1–Cl12": 2.42}, "bader_charge_e": -1.47, "bader_charges_e": {"Mo1": 0.37, "C2": -0.27, "C4": -0.35, "C6": -0.28, "C8": -0.26, "C10": -0.21, "Cl12": -0.61}, "work_function_eV": {"clean": 4.84, "with_it": 4.21}, "d_band_centre_of_the_bonded_atoms_when_clean_eV": -0.21, "largest_move_of_a_slab_atom_Å": 0.16, "wavenumbers_cm-1": "77 79 102 118 160 184 217 220 262 287 292 403 531 546 681 690 720 762 793 865 866 899 904 943 967 1003 1105 1176 1188 1245 1259 2655 2952 3021 3035 3069", "poses_and_their_eV_above_it_on_the_structures_mesh": [["Mo to 4 Mo; C to 2 Mo (×2); C to 1 Mo (×3); Cl to 1 Mo", 0.0], ["Mo to 4 Mo; C to 2 Mo (×3); C to 1 Mo (×2); Cl to 3 Mo", 0.38], ["Mo to 4 Mo; C to 2 Mo (×2); C to 1 Mo (×2); C to 3 Mo; Cl to 3 Mo", 0.39], ["Mo to 4 Mo; C to 2 Mo (×4); C to 1 Mo; Cl to 1 Mo", 0.44], ["Mo to 4 Mo; C to 1 Mo (×2); C to 2 Mo (×3); Cl to 3 Mo", 0.47], ["Mo to 4 Mo; C to 2 Mo (×4); C to 1 Mo; Cl to 3 Mo", 0.55]], "structure_Å": "Mo1 0.00 0.00 1.90; C2 -3.38 0.72 2.04; H3 -3.61 -0.28 2.44; C4 -2.00 1.27 2.29; H5 -1.52 0.97 3.26; C6 -2.19 2.76 2.08; H7 -1.47 3.42 2.56; C8 -3.65 3.09 2.11; H9 -3.98 3.91 2.76; C10 -4.38 1.80 2.16; H11 -5.28 1.68 2.76; Cl12 1.87 -1.30 2.71; Mo(s) 1.94 -1.34 0.15; Mo(s) 0.97 1.27 0.05; Mo(s) -0.84 -1.31 0.04; Mo(s) -1.78 1.31 0.14; Mo(s) -4.49 1.23 0.00; Mo(s) -2.70 3.80 0.05"}, "notes_on_the_results": {"doubts": ["It has a ring that lies on the slab, and holds its Mo by only one carbon, so it's well on the way to splitting."]}, "run_times": ["a search for a fragment's poses with the learned potential PET-MAD (76 atoms): 453 s on 16 vCPUs (AMD EPYC).", "relaxations with a learned potential, and not DFT (76 atoms): 20 s on one shared H100.", "rev-vdW-DF2 relaxation of a slab, 7 runs (64 to 76 atoms): 29 to 276 s each on 16 vCPUs (AMD EPYC).", "rev-vdW-DF2 single point on a slab, with a search for lower electronic states, 3 runs (64 to 76 atoms): 19 to 384 s each on 16 vCPUs (AMD EPYC).", "r²SCAN+rVV10 single point on a slab, with a search for lower electronic states, 2 runs (64 to 76 atoms): 123 to 198 s each on 16 vCPUs (AMD EPYC).", "optB88-vdW single point on a slab, with a search for lower electronic states, 2 runs (64 to 76 atoms): 37 to 80 s each on 16 vCPUs (AMD EPYC).", "RPBE single point on a slab, with a search for lower electronic states, 2 runs (64 to 76 atoms): 32 to 50 s each on 16 vCPUs (AMD EPYC).", "rev-vdW-DF2 force constants of an adsorbate by finite differences in the DFT code, 2 runs (76 atoms): 813 to 988 s each on 16 vCPUs (AMD EPYC)."]}